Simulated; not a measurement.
{"formula": "Fe3Ni4Zn", "space_group": "Pmmm", "property": "magnetic moments under pressure", "method": {"name": "r²SCAN, from cells of slightly less and more volume with the shape and atoms relaxed, at 0 K", "program": "dft", "known_error": "In our tests of r²SCAN on three strongly magnetic metals, the net moment's fall with pressure was within 12% of the measured one in two of them, but three times too small in YFe₂, and in 29 crystals whose d ln m/d ln V was 1 or more, another meta-GGA found no magnetic order in half, and typically differed by a factor of two in the rest."}, "notes": ["The remaining notes are on the crystal's structure and ground state.", "r²SCAN puts the magnetic metals Cr, Fe and Co too low in energy beside many of their compounds, so one that has been made can seem unstable, most of all where that element is among its competing phases.", "r²SCAN can give a metal moments that are too large, or that the real one lacks, and can choose the wrong order."], "values": {"log_moment_slope_with_log_volume": 0.48, "hydrostatic_bulk_modulus_GPa": 184}, "structure": {"cell": {"a": 3.453, "b": 3.63, "c": 7.245}, "sites": [["Fe", "1a", 0, 0, 0], ["Fe", "2r", 0, 0.5, 0.2445], ["Ni", "1f", 0.5, 0.5, 0], ["Ni", "1h", 0.5, 0.5, 0.5], ["Ni", "2s", 0.5, 0, 0.2455], ["Zn", "1c", 0, 0, 0.5]], "relaxed_in": "r²SCAN", "starting_structure": "a calculated one from the Alexandria database"}, "ground_state": {"method": "r²SCAN", "program": "dft", "energy_above_hull_meV_per_atom": 47, "magnetic_order": "ferromagnetic"}, "notes_on_the_results": {"notes": ["With 2% less and more volume (steps of 0.02 in ln V), and the shape and atoms relaxed, in the same magnetic order, the pressure changes by +3.86 and −3.52 GPa, which is a bulk modulus of 184 GPa. Each 1% of volume changes a by 0.23%, b by 0.36% and c by 0.41%.", "The integral of the spin density's size, which is 1.62 μB per atom, changes by −0.97% when squeezed and by +0.94% when stretched, so d ln m/d ln V is 0.48. The net moment changes by −0.088 and +0.085 μB per formula unit."]}, "run_times": {"this_property": ["r²SCAN relaxation in a fixed cell, 8 runs (8 atoms, 990 k-points, spin-polarised): from 34 s (2 steps) to 51 s (3 steps) on 16 vCPUs (Intel Xeon), summing to 5.4 min."]}}